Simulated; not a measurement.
{"formula": "Pr3Si2S8Cl", "space_group": "C2/c", "property": "band gap under pressure", "method": {"name": "r²SCAN, from cells of slightly less and more volume with the shape and atoms relaxed, at 0 K", "program": "our DFT code", "known_error": "In our tests of r²SCAN on nine mostly stiff crystals without moments, the gap's dE/d ln V was on average 1.0 eV from the measured one and its dE/dP 7 meV per GPa, though a soft crystal's error per GPa can be many times that; none of those tests used our PAW files with 4f in the core."}, "notes": ["The remaining notes are on the crystal's structure and ground state.", "Pr is calculated as trivalent, with its 4f electrons held in the core, so their moment and levels are left out. Its PAW file is pslibrary's, regenerated with an added f projector that was set by agreement with VASP.", "The gap in r²SCAN is usually too narrow, but the 4f levels that are left out, above all Pr's and Tb's, can really lie inside a wide gap, and make the real one narrower still."], "caution": "Some of these results are doubtful; see the notes after them.", "structure": {"cell": {"a": 15.709, "b": 7.717, "c": 11.068, "beta": 96.81}, "sites": [["Pr", "4e", 0, 0.1164, 0.25], ["Pr", "8f", 0.1937, 0.3788, 0.6867], ["Si", "8f", 0.1604, 0.0319, 0.031], ["S", "8f", 0.0657, 0.1554, 0.5536], ["S", "8f", 0.1465, 0.249, 0.1425], ["S", "8f", 0.1482, 0.0897, 0.843], ["S", "8f", 0.2158, 0.4267, 0.4155], ["Cl", "4e", 0, 0.4945, 0.25]], "relaxed_in": "r²SCAN", "starting_structure": "a measured one from the Crystallography Open Database"}, "values": {"gap_slope_with_pressure_meV_per_GPa": null, "gap_slope_with_log_volume_eV": null, "least_direct_gap_slope_with_log_volume_eV": null, "hydrostatic_bulk_modulus_GPa": null}, "ground_state": {"method": "r²SCAN", "program": "our DFT code", "energy_above_hull_meV_per_atom": 0, "band_gap_eV": 3.18, "magnetic_order_without_4f_moments": "none"}, "notes_on_the_results": {"notes": ["Under pressure the cell's shape doesn't follow smoothly, so the numbers that follow may be far off, and don't count as results. With 2% less and more volume (steps of 0.02 in ln V), and the shape and atoms relaxed, the pressure changes by +1.04 and −0.92 GPa, which is a bulk modulus of 49.0 GPa. Each 1% of volume changes a by 0.52%, b by 0.21% and c by 0.26%, and the angles too. The r²SCAN gap changes by −21 meV when squeezed and by +5 meV when stretched. Those make no single slope, as the top of the valence bands moves to another k-point when squeezed. The squeezed side alone gives a dE/d ln V of 1.06 eV and the stretched side 0.24, and neither counts as a result. The least direct gap changes by −19 meV when squeezed and by +14 meV when stretched, so its dE/d ln V is 0.83 eV and its dE/dP is −16.9 meV per GPa.", "Its elastic constants didn't settle whether the structure is mechanically stable, and these results are for it with its symmetry kept."]}, "run_times": {"this_property": ["Our DFT code, r²SCAN relaxation in a fixed cell, 9 runs (28 atoms, 72 k-points): from 21 s (3 steps) to 53 s (6 steps) on 16 vCPUs (AMD EPYC), summing to 5.4 min.", "Our DFT code, r²SCAN single point with band energies, 3 runs (28 atoms, 18 k-points, bands at 31 k-points): 11 to 16 s each on 16 vCPUs (AMD EPYC), summing to 41 s.", "Together these used 97 vCPU-minutes."]}}